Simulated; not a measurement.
{"material": "Sn(100) on YTaO₄(−111) (M′-fergusonite structure)", "family": "metal films on oxides and halides", "design": {"metal": "Sn(100)", "substrate": "YTaO4(-111)"}, "interface": "Sn(100) on YTaO₄(−111) (M′-fergusonite structure)", "metal_structure": "β-tin", "model": "A clean film on a clean face, at 0 K. It is strained to a common cell with at least six of its atoms to a layer, and never to a smaller one or a multiple of that, even where the two lattices match, so it usually meets the face at many different sites. The work of adhesion is the work to part them, or twice the metal's surface energy if that is less. The contact angle follows from it by the Young–Dupré equation.", "method": "r²SCAN+rVV10 with PAW at 450 eV, in the DFT code. The learned potential PET-MAD searched for the face's reconstruction and the film's placing, and DFT relaxed the lowest that it found, with the ceramic's lower half held and the film's outer layers rigid. There is no dipole correction. Each material's crystal and surface energy, and an insulator's band edges, were calculated once beforehand, and aren't among this design's timed runs.", "check_against_measurements": {"summary": "The work of adhesion was compared with published wetting, mostly read at second hand (Harding 1970, Ogino 1973, Li 1992, Gladkikh 2015, and others). Nearly all is of liquid drops, whose works were divided by 0.78, the median ratio of the liquids' measured tensions to the calculated surface energies. On 46 pairs, changes were 0.73 J/m² off, against 0.84 for predicting none, but changes of substrate alone were no better than predicting none, and Fe, Co and Ni on silica came out about 1 J/m² too low. So the least change is supported only for a change of metal. A single contact angle, fitted to all pairs, does better, at 0.60. Pairs that reacted in the laboratory were left out, though some are allowed here, such as Ti on MgO. The angle was not scored, and the height and the barrier are unchecked. Three pairs that were found later, on Y₂O₃ and BaTiO₃, were missed by 0.4 to 0.6 J/m², and leave those figures nearly as they are. Only 16 of the listed crystals were compared, so the rest are unchecked, as are films of Sb, Bi and compounds.", "properties": {"work of adhesion": {"bar": "missed, with an error in a change of 0.73 J/m² where at most 0.45 was allowed, and 73% of signs right where 80% were needed", "least_change_taken_as_resolved": "0.8 J/m²"}}, "failed": {"a work of adhesion's change between two substrates": "an error in a change of 0.68 J/m², against a bar of 0.45 and 0.60 for predicting no change"}}, "warnings": ["There is no Hubbard U, and no spin unless the metal is a magnet, so electrons that pass to the oxide's cations are poorly described."], "work_of_adhesion_J_per_m2": 0.41, "work_to_part_J_per_m2": 0.41, "work_to_part_before_sides_relax_J_per_m2": 0.46, "work_to_part_by_PET_MAD_J_per_m2": 0.11, "given_back_as_sides_relax_J_per_m2": {"film": 0.01, "ceramic": 0.03}, "contact_angle_degrees": 108, "metal_surface_energy_J_per_m2": 0.59, "ceramic_surface_energy_mean_of_both_faces_J_per_m2": 1.17, "first_layer_above_highest_ceramic_atom_angstrom": 2.54, "first_layer_to_nearest_ceramic_atom": {"Sn–O": {"least_angstrom": 2.41, "mean_angstrom": 3.13, "film_atoms": 10, "film_atoms_near_the_least": 1, "near_means_within_angstrom": 0.35}, "Sn–Ta": {"least_angstrom": 3.73, "mean_angstrom": 4.21, "film_atoms": 10, "film_atoms_near_the_least": 5, "near_means_within_angstrom": 0.35}, "Sn–Y": {"least_angstrom": 3.8, "mean_angstrom": 4.18, "film_atoms": 10, "film_atoms_near_the_least": 5, "near_means_within_angstrom": 0.35}}, "in_the_top_angstrom_of_a_cell_of_the_bare_face": "4 O", "area_angstrom2": 92.4, "film_principal_strains": [0.0448, -0.0445], "angle_as_laid_between_film_shortest_in_plane_bond_and_face_shortest_repeat_degrees": 12.1, "k_mesh": [4, 2, 1], "electron_barrier_with_HSE06_edges_eV": 1.48, "ceramic_HSE06_gap_on_its_mesh_eV": 5.75, "barrier_range_over_the_middle_atoms_eV": 0.26, "barrier_definition": "The bulk's HSE06 conduction edge, lined up on the electrostatic potential at the slab's middle atoms, less the slab's r²SCAN+rVV10 Fermi level. The range is the span of those atoms' line-ups. That span is between single sites of a thin, relaxed slab, and isn't the mean's error. In 173 test designs the innermost atoms alone moved the mean by at most about 0.25 eV.", "bulk_HSE06_and_r2SCAN_edges_seconds_on_16_CPUs": 59, "crystals": ["YTaO₄ is indexed in P2/c, with a = 5.103 Å, b = 5.430 Å, c = 5.291 Å, β = 96.4°, as DFT relaxed it. It started from the Crystallography Open Database's entry 1535553, which PET-MAD relaxed first."], "structure_relaxed_by_PET_MAD": {"cell_angstrom": [[6.927, 0.0, 0.0], [-0.283, 13.339, 0.0], [0.0, 0.0, 31.066]], "elements": ["O", "O", "O", "O", "O", "O", "O", "O", "Ta", "Ta", "Y", "Y", "Y", "Y", "Ta", "Ta", "O", "O", "O", "O", "O", "O", "O", "O", "O", "O", "O", "O", "O", "O", "O", "O", "Ta", "Ta", "Y", "Y", "Y", "Y", "Ta", "Ta", "O", "O", "O", "O", "O", "O", "O", "O", "O", "O", "O", "O", "O", "O", "O", "O", "Ta", "Ta", "Y", "Y", "Y", "Y", "Ta", "Ta", "O", "O", "O", "O", "O", "O", "O", "O", "Sn", "Sn", "Sn", "Sn", "Sn", "Sn", "Sn", "Sn", "Sn", "Sn", "Sn", "Sn", "Sn", "Sn", "Sn", "Sn", "Sn", "Sn", "Sn", "Sn", "Sn", "Sn", "Sn", "Sn", "Sn", "Sn", "Sn", "Sn", "Sn", "Sn", "Sn", "Sn", "Sn", "Sn", "Sn", "Sn", "Sn", "Sn", "Sn", "Sn"], "positions_angstrom": [[5.484, 6.025, 5.5], [1.879, 12.694, 5.5], [2.38, 6.428, 5.918], [5.703, 13.097, 5.918], [4.481, 2.156, 5.817], [0.876, 8.826, 5.817], [0.356, 2.596, 6.27], [3.678, 9.265, 6.27], [4.143, 5.379, 6.612], [0.538, 12.049, 6.612], [2.456, 1.751, 6.638], [5.778, 8.42, 6.638], [0.614, 4.918, 6.705], [3.937, 11.588, 6.705], [5.84, 1.455, 6.784], [2.235, 8.125, 6.784], [2.725, 4.014, 6.606], [6.047, 10.684, 6.606], [5.454, 4.443, 7.593], [1.849, 11.113, 7.593], [0.782, 0.296, 7.666], [4.104, 6.965, 7.666], [4.092, 0.344, 7.735], [0.487, 7.014, 7.735], [5.765, 1.886, 8.756], [2.16, 8.555, 8.756], [2.425, 2.093, 8.892], [5.747, 8.762, 8.892], [0.94, 4.472, 8.924], [4.262, 11.142, 8.924], [3.652, 4.917, 9.601], [0.047, 11.587, 9.601], [4.082, 0.858, 9.661], [0.477, 7.528, 9.661], [5.743, 4.022, 9.783], [2.138, 10.692, 9.783], [0.618, 0.554, 9.878], [3.941, 7.224, 9.878], [2.278, 3.725, 10.006], [5.602, 10.392, 10.002], [6.049, 6.334, 10.148], [2.446, 12.998, 10.156], [5.422, 0.105, 10.759], [1.823, 6.794, 10.763], [3.938, 2.484, 10.781], [0.332, 9.158, 10.78], [0.588, 2.694, 10.92], [3.916, 9.353, 10.922], [2.262, 4.235, 11.95], [5.587, 10.866, 11.969], [5.569, 4.297, 12.033], [2.016, 10.917, 12.015], [0.893, 0.137, 12.102], [4.224, 6.821, 12.141], [3.618, 0.559, 13.075], [-0.011, 7.255, 13.06], [0.506, 3.132, 12.874], [3.817, 9.802, 12.867], [2.098, 6.338, 12.962], [5.445, 13.01, 12.97], [3.888, 2.797, 13.036], [0.299, 9.511, 13.037], [5.543, 5.884, 13.076], [1.936, 12.541, 13.026], [6.003, 1.972, 13.36], [2.403, 8.652, 13.388], [1.856, 2.433, 13.869], [5.167, 9.124, 13.971], [0.38, 4.846, 13.753], [3.708, 11.489, 13.755], [4.165, 5.199, 14.218], [0.622, 11.837, 14.148], [7.96, 3.573, 16.925], [9.419, 0.845, 16.897], [6.5, 6.312, 16.891], [12.015, 8.936, 16.33], [10.591, 11.506, 16.873], [10.753, 4.919, 16.534], [12.105, 2.276, 16.754], [9.275, 7.537, 16.798], [7.832, 10.242, 16.868], [6.339, 12.96, 16.887], [11.509, 3.345, 19.561], [6.011, 0.695, 19.666], [10.06, 6.002, 19.619], [8.629, 8.669, 19.6], [7.176, 11.349, 19.652], [8.591, 2.35, 19.667], [9.747, 13.023, 19.678], [7.13, 5.033, 19.678], [12.63, 7.716, 19.541], [11.187, 10.339, 19.63], [8.142, 3.165, 22.633], [9.584, 0.498, 22.633], [6.7, 5.833, 22.633], [12.185, 8.501, 22.633], [10.743, 11.169, 22.633], [10.524, 5.166, 22.633], [11.966, 2.498, 22.633], [9.082, 7.834, 22.633], [7.64, 10.502, 22.633], [6.198, 13.17, 22.633], [11.606, 3.165, 25.566], [6.121, 0.498, 25.566], [10.164, 5.833, 25.566], [8.722, 8.501, 25.566], [7.28, 11.169, 25.566], [8.503, 2.498, 25.566], [9.662, 13.17, 25.566], [7.061, 5.166, 25.566], [12.546, 7.834, 25.566], [11.104, 10.502, 25.566]]}, "structure_relaxed_by_DFT": {"cell_angstrom": [[6.927, 0.0, 0.0], [-0.283, 13.339, 0.0], [0.0, 0.0, 31.066]], "elements": ["O", "O", "O", "O", "O", "O", "O", "O", "Ta", "Ta", "Y", "Y", "Y", "Y", "Ta", "Ta", "O", "O", "O", "O", "O", "O", "O", "O", "O", "O", "O", "O", "O", "O", "O", "O", "Ta", "Ta", "Y", "Y", "Y", "Y", "Ta", "Ta", "O", "O", "O", "O", "O", "O", "O", "O", "O", "O", "O", "O", "O", "O", "O", "O", "Ta", "Ta", "Y", "Y", "Y", "Y", "Ta", "Ta", "O", "O", "O", "O", "O", "O", "O", "O", "Sn", "Sn", "Sn", "Sn", "Sn", "Sn", "Sn", "Sn", "Sn", "Sn", "Sn", "Sn", "Sn", "Sn", "Sn", "Sn", "Sn", "Sn", "Sn", "Sn", "Sn", "Sn", "Sn", "Sn", "Sn", "Sn", "Sn", "Sn", "Sn", "Sn", "Sn", "Sn", "Sn", "Sn", "Sn", "Sn", "Sn", "Sn", "Sn", "Sn"], "positions_angstrom": [[5.484, 6.025, 5.5], [1.879, 12.694, 5.5], [2.38, 6.428, 5.918], [5.703, 13.097, 5.918], [4.481, 2.156, 5.817], [0.876, 8.826, 5.817], [0.356, 2.596, 6.27], [3.678, 9.265, 6.27], [4.143, 5.379, 6.612], [0.538, 12.049, 6.612], [2.456, 1.751, 6.638], [5.778, 8.42, 6.638], [0.614, 4.918, 6.705], [3.937, 11.588, 6.705], [5.84, 1.455, 6.784], [2.235, 8.125, 6.784], [2.725, 4.014, 6.606], [6.047, 10.684, 6.606], [5.454, 4.443, 7.593], [1.849, 11.113, 7.593], [0.782, 0.296, 7.666], [4.104, 6.965, 7.666], [4.092, 0.344, 7.735], [0.487, 7.014, 7.735], [5.765, 1.886, 8.756], [2.16, 8.555, 8.756], [2.425, 2.093, 8.892], [5.747, 8.762, 8.892], [0.94, 4.472, 8.924], [4.262, 11.142, 8.924], [3.652, 4.917, 9.601], [0.047, 11.587, 9.601], [4.082, 0.858, 9.661], [0.477, 7.528, 9.661], [5.743, 4.022, 9.783], [2.138, 10.692, 9.783], [0.618, 0.554, 9.878], [3.941, 7.224, 9.878], [2.278, 3.72, 10.019], [5.6, 10.387, 10.02], [6.045, 6.326, 10.095], [2.44, 12.997, 10.112], [5.427, 0.108, 10.735], [1.827, 6.782, 10.734], [3.933, 2.488, 10.775], [0.328, 9.16, 10.775], [0.582, 2.688, 10.89], [3.917, 9.346, 10.894], [2.244, 4.229, 11.934], [5.568, 10.893, 11.942], [5.585, 4.313, 12.021], [2.018, 10.951, 11.99], [0.902, 0.124, 12.09], [4.235, 6.795, 12.108], [3.631, 0.543, 13.042], [0.011, 7.224, 13.009], [0.501, 3.125, 12.849], [3.828, 9.786, 12.852], [2.123, 6.325, 12.975], [5.457, 12.995, 12.989], [3.893, 2.811, 13.056], [0.301, 9.508, 13.056], [5.541, 5.884, 13.103], [1.934, 12.531, 13.05], [5.997, 1.968, 13.318], [2.393, 8.643, 13.344], [1.846, 2.396, 13.827], [5.175, 9.059, 13.853], [0.368, 4.812, 13.758], [3.687, 11.46, 13.774], [4.079, 5.156, 14.141], [0.562, 11.771, 14.093], [7.936, 3.552, 16.776], [9.372, 0.844, 16.703], [6.476, 6.254, 16.698], [11.969, 8.914, 16.624], [10.545, 11.553, 16.741], [10.688, 4.904, 16.521], [12.079, 2.291, 16.604], [9.224, 7.57, 16.678], [7.784, 10.28, 16.784], [6.298, 12.982, 16.72], [11.51, 3.306, 19.421], [6.028, 0.647, 19.485], [10.063, 5.986, 19.51], [8.625, 8.662, 19.464], [7.177, 11.332, 19.568], [8.601, 2.302, 19.511], [9.748, 12.987, 19.493], [7.161, 4.968, 19.496], [12.643, 7.64, 19.444], [11.204, 10.307, 19.52], [8.128, 3.156, 22.484], [9.57, 0.488, 22.484], [6.686, 5.824, 22.484], [12.171, 8.491, 22.484], [10.729, 11.159, 22.484], [10.51, 5.157, 22.484], [11.952, 2.489, 22.484], [9.068, 7.824, 22.484], [7.626, 10.492, 22.484], [6.184, 13.16, 22.484], [11.592, 3.156, 25.418], [6.107, 0.488, 25.418], [10.15, 5.824, 25.418], [8.708, 8.491, 25.418], [7.266, 11.159, 25.418], [8.489, 2.489, 25.418], [9.648, 13.16, 25.418], [7.047, 5.157, 25.418], [12.532, 7.824, 25.418], [11.09, 10.492, 25.418]]}, "run_times": ["search of a film's placings with PET-MAD (112 atoms): 85 s on 16 vCPUs (AMD EPYC).", "r²SCAN+rVV10 relaxation of a slab, 5 runs (40 to 112 atoms): 33 to 473 s each on 16 vCPUs (AMD EPYC).", "r²SCAN+rVV10 levels of a slab (112 atoms): 304 s on 16 vCPUs (Intel Xeon)."]}